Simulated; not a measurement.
{"subject": "Segregation of H to the coincidence interface of Cu(111) with O-terminated α-quartz SiO2(0001)", "series": ["Guests at the coincidence interface of Cu(111) with O-terminated α-quartz SiO2(0001), in which the guest changes", "H at the interfaces of Cu (fcc), in which the other material or the faces that meet changes"], "method": "Plane-wave PAW r²SCAN, at a cutoff of 540 eV, with no spin–orbit coupling, zero-point energy or entropy. The periodic cell has 138 sites and one guest for every 0.66 nm² of the interface, 8.8 Å from its images. Its size is fixed, and its second interface, whose atoms are held, is 14.3 Å away across the Cu. The learned potential PET-MAD proposed forms at the interface from 66 starts. r²SCAN relaxed 9 of those forms, mostly the likeliest to be lowest. The perfect crystal, in a cell of 108 sites, was searched likewise. The starts had the guest both on sites and in holes, and an atom that it replaces goes to the perfect crystal. A guest beside a vacancy wasn't tried, and a large one may lie lower there. Nor was it tried on the sites of the SiO2 or inside that, where it may lie lower. Relaxations ran to 0.015 eV/Å, looser than the program's default, on 6 k-points with a Gaussian smearing of 0.25 eV. Each energy is a single point on 36 k-points, at a smearing of 0.15 eV, with a search for lower electronic states, extrapolated to no smearing. In those the program solves a few k-points and interpolates to the rest, which isn't its default, and the search's trials take a coarser mesh. The other cells' meshes are about as dense. The other methods are such single points on r²SCAN's lowest structures, scaled to their own volume of Cu: PBEsol (510 eV, lengths × 0.9964) and RPBE (510 eV, lengths × 1.0269). Neighbours are an element's atoms up to 1.25 times as far as its nearest. A segregation energy is a form's energy less that of the guest's lowest form in the perfect crystal, so a negative one means that the interface binds it. Whether the guest would dissolve or precipitate isn't tested.", "known_errors": "In our tests on 6 cases at interfaces, twice the area moved the lowest segregation energy by 0.04 eV on average (8% of the mean size, and at most 0.11 eV), and the change in the work of separation by 0.07 eV on average (8% of the mean size, and at most 0.18 eV). Harder searches on other potentials found a form over 0.05 eV lower, in the bulk or at the interface, in none of 20 random cases, and on the faces in 4 of 20. None of those tests had a compound wire or SiO2. ", "lab_check": "Too few measurements could be compared to pass or fail our segregation energies at interfaces. Against the only one, a loosely measured enthalpy at Al's interface with Al₂O₃, r²SCAN bound the guest too weakly, by 57% of the measured size.", "clean_interface": {"method": "r²SCAN", "surface_cells_of_wire_and_partner": [4, 1], "angle_between_their_shortest_lattice_vectors_deg": 0.0, "wire_strain_percent": 0, "partner_principal_strains_percent": [2.8, 2.8], "wire_thickness_A": 14.3, "partner_thickness_A": 10.9, "wire_atoms_in_a_full_layer": 12, "wire_atoms_added_at_the_interface": 3, "wires_outer_layers": [{"atoms": 3, "spacing_from_the_partners_first_layer_A": 0.12}, {"atoms": 12, "spacing_from_the_partners_first_layer_A": 2.1}], "pairs_across_the_interface": {"Cu-O": {"shortest_A": 1.81, "within_2.38_A": {"pairs_per_nm2": 18.1, "mean_A": 1.93}}, "Cu-Si": {"shortest_A": 2.73, "within_2.92_A": {"pairs_per_nm2": 9.0, "mean_A": 2.76}}}, "work_of_separation_J_m2": 4.25, "parted_face": "The faces keep the interface's own arrangement or number of atoms, so they aren't both perfect.", "work_of_adhesion_against_a_perfect_face_J_m2": 3.77, "work_of_parting_one_layer_within_the_wire_J_m2": 3.17, "bonds_that_the_partners_bare_face_formed_A": {"O-O": [1.61, 1.61, 1.61]}, "found_by": "learned potentials' searches over translations and the number of the wire's atoms, with the lowest forms relaxed in r²SCAN. The orientation and termination were chosen, and the interface was kept sharp."}, "in_the_perfect_crystal": [{"form": "interstitial", "r²SCAN": {"nearest_site_of_the_clean_cell_A": 1.79, "guest_to_neighbours_A": {"Cu": [1.83, 1.83, 1.83, 1.83, 1.83, 1.83]}, "guest_Voronoi_volume_A3": 6.1, "largest_move_of_the_host_A": 0.05, "guest_Bader_charge_e": -0.28}}, {"form": "interstitial", "r²SCAN": {"nearest_site_of_the_clean_cell_A": 1.55, "guest_to_neighbours_A": {"Cu": [1.64, 1.64, 1.64, 1.64]}, "guest_Voronoi_volume_A3": 7.0, "largest_move_of_the_host_A": 0.09, "guest_Bader_charge_e": -0.3, "above_the_lowest_eV": 0.21}}], "at_the_interface": [{"form": "off its site, 1.1 Å from the plane, towards the SiO2, with one Cu site (the roomiest) left empty 2.4 Å away", "such_places_per_nm2": 4.52, "r²SCAN": {"site_without_the_guest": {"neighbours": "2 O at a mean 1.81 Å and 4 Cu at a mean 2.66 Å", "Voronoi_volume_A3": 13.3}, "guest_off_that_site_A": 2.37, "guest_to_neighbours_A": {"O": [1.0]}, "guest_Voronoi_volume_A3": 11.4, "largest_move_of_the_host_A": 0.69, "guest_Bader_charge_e": 0.67, "segregation_energy_eV": -1.19}}, {"form": "interstitial, 1.3 Å from the plane, towards the SiO2", "such_places_per_nm2": 4.52, "r²SCAN": {"nearest_site_of_the_clean_cell_A": 1.26, "guest_to_neighbours_A": {"O": [1.07]}, "guest_Voronoi_volume_A3": 11.3, "largest_move_of_the_host_A": 0.49, "guest_Bader_charge_e": 0.68, "segregation_energy_eV": -0.87}}, {"form": "interstitial, 0.4 Å from the plane", "such_places_per_nm2": 4.52, "r²SCAN": {"nearest_site_of_the_clean_cell_A": 1.61, "guest_to_neighbours_A": {"Cu": [1.65, 1.66, 1.81]}, "guest_Voronoi_volume_A3": 10.8, "largest_move_of_the_host_A": 0.14, "guest_Bader_charge_e": -0.28, "segregation_energy_eV": -0.47}}, {"form": "interstitial, 0.4 Å from the plane", "such_places_per_nm2": 4.52, "r²SCAN": {"nearest_site_of_the_clean_cell_A": 1.62, "guest_to_neighbours_A": {"Cu": [1.65, 1.66, 1.83]}, "guest_Voronoi_volume_A3": 10.8, "largest_move_of_the_host_A": 0.12, "guest_Bader_charge_e": -0.28, "segregation_energy_eV": -0.45}}, {"form": "interstitial, 2.0 Å from the plane", "such_places_per_nm2": 4.52, "r²SCAN": {"nearest_site_of_the_clean_cell_A": 1.67, "guest_to_neighbours_A": {"Cu": [1.74, 1.75, 1.76, 1.83, 1.99, 2.02]}, "guest_Voronoi_volume_A3": 6.3, "largest_move_of_the_host_A": 0.07, "guest_Bader_charge_e": -0.27, "segregation_energy_eV": 0.02}}, {"form": "interstitial, 2.0 Å from the plane", "such_places_per_nm2": 4.52, "r²SCAN": {"nearest_site_of_the_clean_cell_A": 1.67, "guest_to_neighbours_A": {"Cu": [1.73, 1.75, 1.75, 1.83, 1.98, 2.03]}, "guest_Voronoi_volume_A3": 6.3, "largest_move_of_the_host_A": 0.07, "guest_Bader_charge_e": -0.27, "segregation_energy_eV": 0.03}}, {"form": "in place of Cu, 2.5 Å from the plane (the tightest site)", "such_places_per_nm2": 4.52, "r²SCAN": {"site_without_the_guest": {"neighbours": "12 Cu at a mean 2.52 Å", "Voronoi_volume_A3": 11.2}, "guest_off_that_site_A": 1.3, "guest_to_neighbours_A": {"Cu": [1.57, 1.81, 1.81]}, "guest_Voronoi_volume_A3": 9.4, "largest_move_of_the_host_A": 0.16, "guest_Bader_charge_e": -0.22, "segregation_energy_eV": 0.78}}], "lowest_form": {"segregation_energy_eV": {"r²SCAN": -1.19, "PBEsol": -1.3, "RPBE": -1.19}, "agreement": "The methods agree on the sign. In r²SCAN, PBEsol and RPBE the interface binds the guest. They span 0.11 eV, or 8% of the largest."}, "cohesion": {"method": "The cell is parted between its two materials by 13 Å of vacuum, with a dipole correction, and relaxed. The change in the work of separation is the guest's energy on the faces less that in its lowest form at the interface (Rice and Wang's measure), so a positive one strengthens it and a negative one embrittles it. This is ideal brittle parting, with no plasticity, and it matters only as far as the guest gathers there. r²SCAN relaxed 11 of the potential's forms on the faces. Some places that would also draw an added Cu atom out of the perfect crystal aren't counted for an added guest. The two materials stay joined at the cell's second interface.", "lab_check": "This sort missed its lab check, of the sign of a guest's effect on adhesion. With the guest in the lowest form that counted on either face, r²SCAN (in some cases r²SCAN+rVV10) had the right sign in 12 of 13 cases where it lowers a measured adhesion, and in 6 of 11 where it raises one (3 of 11 before we found values on oxides' faces unsound, and stopped counting them). With the guest kept on the wire's face those were 9 of 13 and 9 of 11. Most of the measurements are loose, and a bare face can be far more reactive than a real one.", "doubts": ["The bare oxygen-rich face is far more reactive than a real one, and the lowest way of pairing its oxygens wasn't searched for.", "Some of these results are doubtful; see the notes after them."], "with_the_guest_on_the_face_of_the_wire": {"form": "1.2 Å beyond the outermost plane of the face of Cu, which is only of adatoms, with one Cu site left empty 2.4 Å away", "r²SCAN": {"site_without_the_guest": {"neighbours": "5 Cu at a mean 2.42 Å"}, "guest_off_that_site_A": 2.4, "guest_to_neighbours_A": {"Cu": [1.64, 1.64]}, "largest_move_of_the_host_A": 0.07, "guest_Bader_charge_e": -0.33, "change_in_work_function_eV": 0.49, "segregation_energy_eV": -1.31}}, "with_the_guest_on_the_face_of_the_other_material": "No value is given. That parting may be the easier one.", "notes_on_the_results": {"doubts": ["The clean Cu parts more easily within itself, so this isn't where the joint would break, and its own atoms may also gain by staying on the other face."]}}, "structure": {"about": "The lowest form at the interface, relaxed in r²SCAN, in Å, from the guest outwards. The interface is normal to z.", "cell": [[7.585, 4.379, 0.0], [-7.585, 4.379, 0.0], [0.928, 1.624, 25.148]], "atoms": "H 0.00 0.00 0.00; O -0.66 0.71 -0.24; O 1.19 -0.99 -0.13; Si -0.94 2.02 0.71; Cu -0.51 0.95 -2.30; Cu 0.78 -1.22 -2.29; Cu 2.76 -0.04 -0.36; O 0.42 2.49 1.45; Si 1.61 -2.32 0.72; O -1.98 -1.85 1.39; Cu -1.82 -1.22 -2.26; O -2.06 1.69 1.80; O 0.49 -2.68 1.83; Cu 2.00 0.97 -2.49; O -1.36 3.21 -0.29; Si -0.91 -2.26 2.52; O -3.33 -0.92 -0.66; O 1.32 0.78 3.20; O -0.66 -0.98 3.47; Si 1.66 2.18 2.45; O 3.02 -1.96 1.43; Si -3.31 -2.07 0.49; Cu -3.06 0.98 -2.38; O 3.00 2.18 1.54; Cu 0.76 3.13 -2.51; Cu -0.53 -3.38 -2.47; Si 0.28 0.07 4.25; Cu -1.76 3.15 -2.27; Cu 3.28 -1.24 -2.48; Cu -0.50 -0.50 -4.31; O 4.33 0.88 -0.28; Si -3.44 2.05 2.54; Cu 0.75 1.69 -4.46; Cu 2.03 -0.49 -4.46; Cu -1.75 1.73 -4.35; Cu -4.34 -1.22 -2.32; O -0.70 1.16 4.94; Cu 4.53 0.93 -2.28; O 1.75 3.35 3.55; O -3.89 0.74 3.35; Cu 0.81 -2.66 -4.39; Cu -3.01 -0.48 -4.40; Cu -1.78 -2.64 -4.39; O 1.13 -0.71 5.38; O 4.33 -1.05 3.50; Cu 3.32 1.72 -4.41; O -5.83 0.79 -0.28; Cu -5.58 0.96 -2.29; Cu 4.59 -0.45 -4.39; Cu -4.28 1.69 -4.42; Cu 0.79 0.25 -6.49; Si -4.91 0.01 4.36; Si -0.97 2.26 6.11; O 4.20 1.08 5.02; Si 1.55 -2.09 6.12; Cu -1.71 0.27 -6.45; O -1.47 3.64 5.43; Cu -0.46 -1.92 -6.44; Si 5.21 0.02 4.33; O -4.03 -0.77 5.46; Cu -0.47 2.46 -6.50; O 6.18 0.83 3.33; Cu -5.52 -0.48 -4.41; Cu 2.07 -1.93 -6.50; Cu 2.06 2.45 -6.48; Cu 3.33 0.27 -6.48; O 0.43 2.52 6.85; Cu -2.99 -1.91 -6.48; O -2.10 -1.89 6.83; Cu -7.41 -0.13 -0.41; O 0.43 -2.56 7.17; O -2.11 1.75 7.14; O 2.97 -1.86 6.84; Si 4.06 2.24 6.14; Cu 0.81 -4.11 -6.48; Cu -4.24 0.26 -6.49; O -5.89 1.11 5.02; O 2.96 1.75 7.21; Cu 4.60 -1.92 -6.45; Si 1.53 2.01 7.93; Si -0.99 -2.37 7.93; Cu 7.08 -0.47 -4.46; Cu -0.44 1.01 -8.55; Cu 0.83 -1.18 -8.56; Cu 5.85 0.28 -6.49; Cu -1.69 -1.18 -8.53; O 1.05 0.70 8.72; Cu 2.09 1.01 -8.55; Si -3.52 2.01 7.93; Cu -2.96 1.01 -8.53; O -0.81 -1.20 9.06; Cu -0.43 -3.36 -8.54; Cu 3.36 -1.18 -8.54; Cu 2.10 -3.37 -8.56; Cu -4.23 -1.18 -8.56; O -4.00 0.70 8.72; Cu -2.97 -3.36 -8.55; O 1.72 3.18 9.06; O 4.25 -1.20 9.06; Cu -0.63 0.54 10.09; Cu 5.88 -1.18 -8.56; Cu 0.58 -1.74 10.44; Cu -0.42 -0.44 -10.62; Cu 1.90 0.46 10.45; O 6.11 0.70 8.72; Cu 0.86 1.76 -10.62; Cu 2.13 -0.44 -10.60; Cu -2.02 -1.71 10.53; Cu 0.51 2.67 10.53; Cu -1.68 1.75 -10.63; Cu -3.16 0.46 10.45; Cu -1.95 2.64 10.44; Cu -6.76 -1.18 -8.55; Cu 0.85 -2.63 -10.63; Cu -2.93 -0.43 -10.59; Cu 4.43 0.54 10.09; Cu -1.67 -2.62 -10.61; Cu 3.04 -1.70 10.53; Cu 3.11 2.64 10.44; Cu 3.39 -2.62 -10.62; Cu -5.68 0.54 10.09; Cu 4.64 -0.43 -10.62; Cu -0.40 -4.81 -10.60; Cu -4.21 -2.63 -10.63; Cu -5.48 -0.44 -10.62; Cu 0.53 -0.25 12.44; Cu 6.95 0.46 10.45; Cu -0.73 1.91 12.42; Cu -1.97 -0.24 12.47; Cu -0.72 -2.46 12.51; Cu 1.81 1.92 12.51; Cu 1.79 -2.47 12.42; Cu 3.09 -0.24 12.46; Cu -3.24 1.92 12.51; Cu 0.56 4.14 12.46; Cu -4.52 -0.25 12.44; Cu 4.32 1.91 12.42; Cu 5.59 -0.25 12.44"}, "run_times": ["relaxations with the learned potential PET-MAD, which propose the guest's sites, 3 runs (108 to 138 atoms): 102 to 872 s each on 16 vCPUs (AMD EPYC).", "r²SCAN relaxation, 18 runs (108 to 139 atoms): 98 to 530 s each on 8 vCPUs (AMD EPYC).", "r²SCAN single point, with a search for lower electronic states, in the DFT code, 3 runs (108 to 138 atoms): 44 to 92 s each on one H200.", "r²SCAN single point, with a search for lower electronic states, in the DFT code, 10 runs (109 to 139 atoms): 418 to 839 s each on 16 vCPUs (AMD EPYC).", "PBEsol stresses of the perfect crystal, for its lattice, in the DFT code (1 atoms): 4 s on 16 vCPUs (AMD EPYC).", "PBEsol single point, with a search for lower electronic states, in the DFT code, 2 runs (109 to 138 atoms): 234 to 396 s each on 16 vCPUs (AMD EPYC).", "PBEsol single point, with a search for lower electronic states, in the DFT code, 3 runs (108 to 138 atoms): 24 to 41 s each on one H200.", "RPBE stresses of the perfect crystal, for its lattice, in the DFT code (1 atoms): 5 s on 16 vCPUs (AMD EPYC).", "RPBE single point, with a search for lower electronic states, in the DFT code, 2 runs (109 to 138 atoms): 274 to 539 s each on 16 vCPUs (AMD EPYC).", "RPBE single point, with a search for lower electronic states, in the DFT code, 5 runs (108 to 138 atoms): 30 to 50 s each on one H200.", "PBEsol single point, with a search for lower electronic states, in the DFT code, 2 runs (138 atoms): 28 to 45 s each on one H100.", "r²SCAN relaxation (138 atoms): 218 s on 16 vCPUs (AMD EPYC).", "r²SCAN relaxation, 5 runs (138 to 139 atoms): 15 to 45 s each on one H100.", "r²SCAN relaxation, 9 runs (138 to 139 atoms): 13 to 24 s each on one H200.", "r²SCAN single point, with a search for lower electronic states, in the DFT code (138 atoms): 76 s on one H100."]}